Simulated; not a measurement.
{"formula": "Sc4MgRu5", "space_group": "P4/mmm", "property": "magnetic moments under pressure", "method": {"name": "r²SCAN, from cells of slightly less and more volume with the shape and atoms relaxed, at 0 K", "program": "dft", "known_error": "In our tests of r²SCAN on three strongly magnetic metals, the net moment's fall with pressure was within 12% of the measured one in two of them, but three times too small in YFe₂, and in 29 crystals whose d ln m/d ln V was 1 or more, another meta-GGA found no magnetic order in half, and typically differed by a factor of two in the rest."}, "caution": "The crystal's structure or ground state is in some doubt; see the notes after the results.", "values": {"log_moment_slope_with_log_volume": 5.85, "hydrostatic_bulk_modulus_GPa": 145}, "structure": {"cell": {"a": 3.19, "c": 15.773}, "sites": [["Sc", "2g", 0, 0, 0.1958], ["Sc", "2g", 0, 0, 0.3988], ["Mg", "1a", 0, 0, 0], ["Ru", "1d", 0.5, 0.5, 0.5], ["Ru", "2h", 0.5, 0.5, 0.0977], ["Ru", "2h", 0.5, 0.5, 0.2976]], "relaxed_in": "r²SCAN", "starting_structure": "a calculated one from the Alexandria database"}, "ground_state": {"method": "r²SCAN", "program": "dft", "energy_above_hull_meV_per_atom": 82, "magnetic_order": "antiferromagnetic", "kind_of_order_is_decided_in_this_method": false}, "notes_on_the_results": {"notes": ["With 2% less and more volume (steps of 0.02 in ln V), and the shape and atoms relaxed, in the same magnetic order, the pressure changes by +3.02 and −2.77 GPa, which is a bulk modulus of 145 GPa. Each 1% of volume changes a by 0.32% and c by 0.35%.", "The integral of the spin density's size, which is 0.08 μB per atom, changes by −11.78% when squeezed and by +11.61% when stretched, so d ln m/d ln V is 5.85.", "The remaining notes are on the crystal's structure and ground state.", "The magnetic order is undecided, since the lowest states are too close to rank with confidence. DFT often gives a metal weak moments that the real one lacks, so this one's may not be real."]}, "run_times": {"this_property": ["r²SCAN relaxation in a fixed cell, 5 runs (20 atoms, 288 k-points, spin-polarised): from 1.9 min (3 steps) to 3.4 min (4 steps) on 16 vCPUs (Intel Xeon), summing to 12 min."]}}